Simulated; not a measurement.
{"formula": "LaOS", "space_group": "Cmce", "property": "effective masses", "method": {"name": "r²SCAN without spin–orbit coupling or phonons, as the bare bands' conductivity masses, averaged over each edge's carriers at 300 K", "program": "The DFT code and BoltzTraP2 26.3.1", "known_error": "In our tests against HSE06 with spin–orbit coupling, r²SCAN's mean masses were 8% off for the electrons of 12 semiconductors and 13% off for the holes of nine, which were mostly too light."}, "notes": ["A carrier's mass is the harmonic mean over directions.", "The distance to the next band is the least at one k-point, among the states within 0.1 eV of the edge.", "Values are capped at 50 mₑ. A heavier mass is only rough, and the interpolation's noise can make it far too light.", "Coordinates of k are in the reciprocal axes of the conventional cell.", "The remaining notes are on the crystal's structure and ground state.", "The gap in r²SCAN is typically 20 to 30% too narrow, by our tests."], "values": {"electron_mass_mₑ": 0.73, "electron_masses_by_direction_mₑ": {"along c": 0.49, "along b": 0.51, "along a": 7.8}, "electron_density_of_states_mass_mₑ": 4.4, "effective_density_of_conduction_states_at_300_K_per_cm3": 2.3e+20, "conduction_bottom_at": "near k = (1, 0.25, 0.26)", "distance_to_the_next_conduction_band_eV": 0.0, "hole_mass_mₑ": 0.87, "hole_masses_by_direction_mₑ": {"along c": 0.58, "along b": 0.58, "along a": "over 50"}, "hole_density_of_states_mass_mₑ": 2.0, "effective_density_of_valence_states_at_300_K_per_cm3": 7.1e+19, "valence_top_at": "zone-boundary point k = (1, 0, 0)", "distance_to_the_next_valence_band_eV": 1.2}, "structure": {"cell": {"a": 13.27, "b": 5.95, "c": 5.945}, "sites": [["La", "8d", 0.1612, 0, 0], ["O", "8e", 0.25, 0.2442, 0.25], ["S", "8f", 0, 0.1247, 0.625]], "relaxed_in": "r²SCAN", "starting_structure": "a calculated one from the Materials Project"}, "ground_state": {"method": "r²SCAN", "program": "dft", "energy_above_hull_meV_per_atom": 0, "magnetic_order": "none"}, "notes_on_the_results": {"notes": ["Holes, whose edge lies at the zone-boundary point k = (1, 0, 0): 0.58 mₑ along c, 0.58 along b and 64 along a, with a harmonic mean of 0.87. Their density-of-states mass, with all bands and valleys, is 2.00 mₑ. At the edge's own wavevector, the next band lies 1.35 eV lower. Among the states within 0.1 eV of the edge, that vertical distance falls to about 1.20 eV.", "The remaining notes are on the crystal's structure and ground state.", "The crystal's relaxation began in space group Pbcm with 24 atoms in the primitive cell, and ended within 0.03 Å of the higher symmetry of space group Cmce."]}, "run_times": {"this_property": ["r²SCAN single point with band energies, 2 runs (12 atoms, 36 k-points): 7 s (bands at 2 k-points) and 15 s (bands at 58 k-points) on 4 vCPUs (AMD EPYC).", "r²SCAN single point with band energies, 5 runs (12 atoms, 36 k-points): from 8 s (bands at 261 k-points) to 17 s (bands at 320 k-points) on 16 vCPUs (AMD EPYC), summing to 61 s.", "BoltzTraP2, band interpolation and Boltzmann transport (12 atoms, 3 bands, 824 irreducible k-points): 26 s on 4 vCPUs (AMD EPYC).", "Together these used 19 vCPU-minutes."]}}